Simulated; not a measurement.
{"material": "amorphous As₂₉Sb₁₀In₉Se₅₂", "family": "selector and phase-change alloys", "design": {"base": "Se", "second": "Sb", "second_percent": 10, "third": "As", "third_percent": 29, "fourth": "In", "fourth_percent": 9}, "nominal_atomic_percent": {"As": 29.0, "In": 9.0, "Sb": 10.0, "Se": 52.0}, "method": "One cell of this glass, which learned potentials quenched from the melt and DFT then relaxed. One cell's values scatter about the glass's. The melts were cooled under a load, which was chosen to bring six trial glasses near their measured densities. So fast a quench leaves more disorder than a real glass has, and the composition may really crystallise or unmix. VASP then calculated the cells in r²SCAN+rVV10 at one k-point, without spin. A cell counts as relaxed if no force is over 0.15 eV/Å. A learned potential proposes how the ions follow a strain or a field, and directions in which it slides are pinned. That can leave one cell's modulus a fifth too high. The moduli are Voigt's averages, an upper bound. Neighbours are counted within 0.4 Å of the sum of their covalent radii but not across four-membered rings, and their means are over the atoms. The mean bond length averages each kind of bond's median. The formation energy is from the elements' crystals and molecules, whose runs had their own cutoff and k-meshes, with no correction. The electrons' responses are plain r²SCAN's. The spectrum is of independent electrons on a finer mesh, with the empty bands raised by HSE06's shift. Tauc's line is fitted where α is 100,000 to 400,000 per cm. The index is at 1550 nm, from that spectrum alone. The index leaves out the defects' absorption, below the Tauc gap or under 0.25 eV in r²SCAN. A nearly gapless cell's index can be a fifth from the others'.", "check_against_measurements": {"summary": "Against measurements on chalcogenide films and glasses, this method's mean error, and its root-mean-square error in a change, were: density 3% low and 4% (32 cases, and 1 with no value); Young's modulus 14% low and 20% (32 cases); index 7% high and 11% (18 cases); dielectric constant κ 4% high and 24% (8 cases, and 2 with no value); Tauc gap 22% low and 29% (27 cases). Over amorphous materials of all sorts, they were 1% high and 2% for 50 bond lengths, and 1% high and 13% for 53 coordination numbers. Between like materials the Tauc gap did no better than predicting no change. There were too few cases to judge dielectric constant κ. No formation energy or thermal conductivity was compared.", "properties": {"density": {"bar": "met", "least_change_taken_as_resolved": "10%"}, "Young's modulus": {"bar": "missed, with an error in a change of 20%, against a bar of 13% and 44% for predicting no change", "least_change_taken_as_resolved": "22%"}, "refractive index": {"bar": "missed, with an error in a change of 11%, against a bar of 3.5% and 22% for predicting no change", "least_change_taken_as_resolved": "13%"}, "mean bond length": {"bar": "missed, with an error in a change of 2.7% among films, against a bar of 2% and 22% for predicting no change", "least_change_taken_as_resolved": "4%"}, "mean coordination number": {"bar": "missed, with an error in a change of 13% (15% among films), against a bar of 10% and 69% for predicting no change", "least_change_taken_as_resolved": "17%"}}, "failed": {"Tauc gap, between like materials": "an error in a change of 29%, against a bar of 9% and 24% for predicting no change"}}, "atoms_in_the_cell": {"As": 29, "In": 9, "Sb": 10, "Se": 52}, "density_g_per_cm3": 5.023, "youngs_modulus_gpa": 22.989, "mean_coordination": 2.8, "mean_bond_length_angstrom": 2.573, "formation_energy_ev_per_atom": -0.161, "bulk_modulus_gpa": 18.111, "shear_modulus_gpa": 8.921, "failures": [], "structure_from_the_learned_potential": {"cubic_cell_side_angstrom": 14.031, "positions_angstrom": {"As": [[2.671, 12.249, 0.094], [4.566, 6.219, 0.192], [3.055, 7.993, 11.516], [3.091, 10.117, 4.738], [5.487, 13.454, 2.178], [0.658, 13.882, 6.232], [11.053, 0.111, 5.184], [13.327, 9.558, 14.022], [5.86, 11.802, 8.304], [1.396, 11.3, 10.718], [6.517, 12.155, 10.713], [4.385, 11.304, 1.722], [8.302, 11.305, 3.619], [13.639, 13.489, 12.897], [5.048, 0.132, 10.533], [7.258, 2.379, 6.434], [11.177, 2.254, 6.485], [8.951, 0.729, 3.989], [9.211, 2.96, 5.099], [3.653, 1.856, 5.105], [11.337, 10.731, 1.246], [7.601, 12.351, 1.427], [8.975, 4.582, 1.798], [10.356, 6.497, 0.915], [2.373, 2.907, 6.897], [1.282, 3.553, 12.963], [9.944, 13.274, 13.269], [8.331, 3.03, 0.007], [2.916, 13.54, 5.178]], "In": [[12.039, 7.473, 8.026], [8.039, 1.228, 8.756], [1.833, 2.118, 3.195], [4.578, 3.795, 10.738], [5.196, 5.936, 7.337], [12.368, 11.039, 6.291], [4.796, 2.638, 0.657], [0.776, 9.967, 3.523], [6.215, 8.58, 4.608]], "Sb": [[10.166, 8.325, 11.388], [13.407, 6.608, 11.7], [1.392, 5.395, 8.404], [8.898, 9.811, 8.113], [2.933, 9.156, 7.243], [13.734, 5.13, 4.645], [9.218, 5.196, 7.908], [11.665, 8.16, 3.815], [11.719, 3.054, 12.978], [5.105, 4.864, 3.539]], "Se": [[6.357, 2.74, 2.773], [11.356, 9.961, 8.945], [6.16, 11.303, 4.663], [3.379, 11.169, 12.106], [1.385, 1.135, 8.14], [11.636, 0.021, 11.679], [6.864, 5.806, 5.225], [5.83, 4.498, 13.038], [11.22, 5.605, 4.151], [3.85, 8.161, 3.613], [9.363, 3.737, 11.999], [5.52, 8.61, 7.302], [10.356, 2.572, 1.416], [2.768, 2.221, 11.71], [2.658, 3.872, 1.441], [0.971, 13.644, 10.917], [6.614, 1.893, 10.983], [7.073, 5.406, 9.22], [10.76, 6.035, 9.928], [13.265, 8.523, 5.922], [7.216, 0.14, 5.539], [12.37, 5.356, 0.186], [7.905, 8.853, 10.313], [8.626, 12.924, 9.945], [13.812, 7.756, 2.422], [5.006, 0.214, 13.954], [13.304, 10.723, 11.888], [6.287, 6.507, 1.822], [0.523, 11.814, 7.415], [10.503, 2.208, 8.758], [3.501, 11.51, 8.414], [6.29, 10.645, 0.397], [5.356, 0.145, 8.115], [9.91, 10.834, 13.189], [10.323, 12.546, 6.741], [11.378, 13.126, 1.222], [4.488, 3.349, 8.061], [13.454, 2.649, 3.976], [13.031, 4.931, 7.198], [2.018, 13.53, 2.929], [5.049, 8.129, 12.885], [1.467, 10.175, 0.871], [2.664, 6.287, 6.279], [1.613, 6.811, 13.057], [8.792, 7.044, 13.205], [3.782, 6.237, 10.009], [0.176, 1.675, 0.032], [12.783, 11.534, 3.686], [13.614, 4.068, 10.987], [9.478, 7.609, 6.721], [8.392, 8.961, 3.174], [0.444, 7.7, 9.387]]}}, "structure_relaxed_by_dft": {"cubic_cell_side_angstrom": 14.128, "positions_angstrom": {"As": [[2.652, 12.202, 0.066], [4.576, 6.307, 0.25], [2.929, 7.994, 11.693], [3.066, 10.222, 4.773], [5.407, 13.519, 2.157], [0.698, 14.005, 6.33], [11.21, 0.157, 5.226], [13.377, 9.689, 0.01], [5.996, 11.882, 8.346], [1.426, 11.396, 10.746], [6.601, 12.257, 10.793], [4.477, 11.29, 1.642], [8.1, 11.482, 3.76], [13.736, 13.548, 12.959], [5.079, 0.148, 10.571], [7.339, 2.366, 6.375], [11.171, 2.355, 6.402], [9.08, 0.757, 3.943], [9.199, 3.053, 4.953], [3.682, 1.863, 5.087], [11.384, 10.931, 1.16], [7.633, 12.548, 1.48], [9.017, 4.694, 1.784], [10.48, 6.567, 0.882], [2.416, 2.925, 6.92], [1.254, 3.446, 13.256], [10.054, 13.475, 13.291], [8.456, 3.034, 0.041], [2.944, 13.615, 5.274]], "In": [[12.136, 7.473, 8.055], [8.08, 1.26, 8.882], [1.777, 2.001, 3.219], [4.504, 3.935, 10.842], [5.196, 5.952, 7.377], [12.484, 11.109, 6.411], [4.861, 2.681, 0.58], [0.734, 10.032, 3.53], [6.157, 8.655, 4.709]], "Sb": [[10.25, 8.335, 11.458], [13.488, 6.512, 11.792], [1.417, 5.385, 8.453], [9.053, 9.888, 8.156], [2.961, 9.266, 7.31], [13.83, 5.132, 4.651], [9.237, 5.252, 7.953], [11.784, 8.234, 3.841], [11.831, 3.046, 13.029], [5.169, 4.928, 3.519]], "Se": [[6.419, 2.801, 2.726], [11.506, 10.012, 8.988], [5.864, 11.432, 4.622], [3.413, 11.258, 12.133], [1.498, 1.156, 8.231], [11.765, 0.029, 11.685], [6.863, 5.839, 5.255], [5.847, 4.618, 13.119], [11.324, 5.687, 4.249], [3.791, 8.246, 3.65], [9.486, 3.666, 12.08], [5.554, 8.662, 7.382], [10.42, 2.708, 1.533], [2.794, 2.275, 11.896], [2.611, 3.785, 1.414], [1.005, 13.748, 11.01], [6.548, 1.977, 11.048], [7.099, 5.418, 9.264], [10.807, 6.052, 9.958], [13.373, 8.581, 5.968], [7.502, 0.109, 5.644], [12.459, 5.346, 0.192], [8.031, 8.991, 10.375], [8.724, 13.083, 10.127], [13.926, 7.746, 2.484], [4.966, 0.22, 14.03], [13.622, 10.363, 11.819], [6.344, 6.615, 1.846], [0.578, 11.915, 7.482], [10.53, 2.282, 8.715], [3.644, 11.591, 8.481], [6.45, 10.83, 0.303], [5.512, 0.143, 8.142], [10.002, 11.049, 13.198], [10.545, 12.778, 6.89], [11.505, 13.329, 1.165], [4.508, 3.364, 8.136], [13.473, 2.686, 3.885], [13.179, 4.923, 7.243], [1.997, 13.494, 3.038], [4.891, 8.282, 13.101], [1.478, 10.12, 0.845], [2.667, 6.379, 6.363], [1.645, 6.513, 13.135], [8.878, 7.105, 13.281], [3.847, 6.414, 10.11], [0.229, 1.422, 0.141], [12.775, 11.548, 3.765], [13.571, 3.978, 11.063], [9.58, 7.684, 6.761], [8.379, 9.152, 3.388], [0.416, 7.625, 9.471]]}}, "run_times": ["melt and quench on a learned NEP in LAMMPS, and an anneal on PET-MAD-S 1.6, 6 runs (100 atoms): 881 to 911 s each on 4 vCPUs (AMD EPYC).", "r²SCAN+rVV10 relaxation in VASP, 6 runs (100 atoms): 358 to 1,137 s each on 16 vCPUs (AMD EPYC, Intel Xeon).", "r²SCAN response to a field in VASP, 4 runs (100 atoms): 1,988 to 4,661 s each on 16 vCPUs (AMD EPYC).", "r²SCAN+rVV10 force constants in VASP, with no result: 316 s on 16 vCPUs (AMD EPYC).", "r²SCAN+rVV10 elastic constants in VASP, 6 runs (100 atoms): 703 to 1,018 s each on 16 vCPUs (AMD EPYC, Intel Xeon).", "HSE06 levels in VASP, 4 runs (100 atoms): 167 to 285 s each on 16 vCPUs (AMD EPYC, Intel Xeon).", "r²SCAN optical spectrum in VASP, 4 runs (100 atoms): 319 to 859 s each on 16 vCPUs (AMD EPYC, Intel Xeon).", "r²SCAN+rVV10 force constants in VASP, 3 runs (100 atoms): 540 to 1,386 s each on 16 vCPUs (AMD EPYC, Intel Xeon)."]}